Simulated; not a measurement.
{"formula": "MoSe1.778S0.222", "space_group": "P6_3/mmc", "property": "random alloy", "of": {"alloy": "Mo(Se1-xSx)2", "x": 0.111}, "method": {"name": "r²SCAN+rVV10 on a special quasirandom cell of 108 atoms, at 0 K and without the entropy of mixing; the gap is HSE06's without spin–orbit coupling, self-consistent on one k-point, plus what a dense mesh adds in the end members, and with degenerate band edges averaged", "program": "The DFT code, and icet 4.0 for the arrangement", "known_error": "In our tests on 150 semiconductors to which it gave 1 to 4 eV, HSE06 missed the measured gap by 0.3 eV on average, and was up to about 1 eV too narrow in ionic ones; in 15 alloys, mostly of tetrahedral semiconductors, its bowing was 0.2 eV off on average."}, "notes": ["The distances are means over each shared site's 3 nearest atoms.", "The formation energy is relative to bcc Mo, trigonal Se and orthorhombic S₈.", "Our list of phases has no other structure of this formula, so none was compared.", "Coordinates of k are in the reciprocal axes of the conventional cell."], "values": {"band_gap_eV": 1.4, "band_gap_with_spin_orbit_eV": 1.39, "gap_type": "indirect", "valence_top_at": "Γ", "conduction_bottom_at": "near k = (0.18, 0.18, 0)", "least_direct_gap_eV": 1.84, "gaps_to_the_conduction_edge_at_other_points_eV": {"K": 1.54}, "bowing_at_this_x_eV": 0.0, "end_members_gaps_in_this_structure_eV": {"MoSe2": 1.39, "MoS2": 1.47}, "mixing_energy_meV_per_atom": 0.9, "interaction_parameter_eV_per_shared_site": 0.013, "formation_energy_eV_per_atom": -0.78, "density_g_per_cm3": 6.61, "volume_Å3_per_atom": 20.39, "volume_above_vegards_law_percent": 0.2, "mean_nearest_neighbour_distances_Å": {"Mo–Se": 2.53, "Mo–S": 2.41}}, "structure": {"cell": {"a": 3.29, "c": 13.056}, "sites": [["Mo", "2c", "1/3", "2/3", 0.25], [{"Se": 0.889, "S": 0.111}, "4f", "1/3", "2/3", 0.6239]], "relaxed_in": "r²SCAN+rVV10", "starting_structure": "one between the relaxed MoSe2 and MoS2, both begun in the structure of MoSe2, which is a calculated one from the Materials Project"}, "ground_state": {"method": "r²SCAN+rVV10", "program": "dft", "energy_above_hull_meV_per_atom": 1}, "notes_on_the_results": {"notes": ["The structure is the supercell's average, in MoSe2's symmetry, and the atoms lie up to 0.18 Å from its sites. A learned potential took the relaxation's first steps, and DFT finished it."]}, "run_times": {"this_property": ["r²SCAN+rVV10 single point, 5 runs (6 atoms): from 12 s (144 k-points) to 23 s (98 k-points, spin-polarised) on 4 vCPUs, summing to 85 s.", "r²SCAN+rVV10 relaxation, 7 runs (6 atoms): from 18 s (72 k-points, 4 steps) to 54 s (98 k-points, 10 steps) on 4 vCPUs, summing to 3.9 min.", "r²SCAN+rVV10 relaxation (108 atoms, 2×2×2 k-mesh, 6 steps): 39 min on 16 vCPUs (Intel Xeon).", "r²SCAN+rVV10 single point with band energies, 8 runs (6 atoms): from 7 s (300 k-points, bands at 8 k-points) to 14 s (300 k-points, bands at 97 k-points) on 4 vCPUs, summing to 73 s.", "r²SCAN+rVV10 single point with band energies (108 atoms, 1 k-point, bands at 5 k-points): 16 min on 16 vCPUs (Intel Xeon).", "The learned potential PET-MAD, first guess at the structure, which DFT may not use (6 atoms): 11 s on 4 vCPUs (Intel Xeon).", "The learned potential PET-MAD, relaxations of the shaken end members, with the choice of their supercell (108 atoms): 34 s on 4 vCPUs (Intel Xeon).", "HSE06 single point with band energies, 4 runs (6 atoms, bands at 3 k-points): from 20 s (18 k-points) to 64 s (128 k-points) on 16 vCPUs, summing to 2.5 min.", "icet and the learned potential PET-MAD, search for a special quasirandom structure, and its relaxation to start DFT from (108 atoms): 38 s on 4 vCPUs (Intel Xeon).", "r²SCAN+rVV10+SOC single point with band energies, 2 runs (6 atoms, 18 k-points, bands at 3 k-points): 21 to 45 s each on 4 vCPUs.", "HSE06 single point with unfolded bands (108 atoms, 1 k-point, bands at 3 k-points): 28 min on 32 vCPUs (AMD EPYC).", "Together these used 31 vCPU-hours.", "Its runs, timed or not, include those on its pure end members."]}}